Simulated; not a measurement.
{"material": "amorphous Ge₂₂Te₇₈", "nominal_atomic_percent": {"Ge": 22.0, "Te": 78.0}, "how_its_cells_were_made": "A learned potential (a NEP) cooled 6 melts of about 100 atoms (starting temperature 1200 K) at 0.7 K/ps, under 0.3 GPa, and another, PET-MAD, annealed them. VASP, in r²SCAN+rVV10 without spin, then relaxed each glass's atoms and volume at 0 K. The melts were cooled under a load, which was chosen to bring six trial glasses near their measured densities. So fast a quench leaves more disorder than a real glass has, and the composition may really crystallise or unmix.", "cell": "Number 5 of 6. One cell's values scatter about the glass's.", "atoms_in_the_cell": {"Ge": 22, "Te": 78}, "structure": {"method": "A learned potential's quench, last relaxed in r²SCAN+rVV10 by our DFT code.", "cubic_cell_side_angstrom": 15.254, "positions_angstrom": {"Ge": [[1.21, 0.25, 12.85], [12.0, 5.5, 13.37], [1.01, 7.39, 3.83], [2.37, 13.39, 8.15], [1.79, 6.8, 9.32], [8.98, 14.15, 4.48], [7.92, 8.79, 10.45], [5.8, 6.28, 9.0], [14.64, 8.01, 11.99], [12.35, 15.19, 2.33], [9.6, 13.04, 11.7], [0.46, 9.48, 7.04], [2.99, 9.05, 0.94], [13.0, 12.01, 0.42], [1.85, 12.09, 4.94], [4.16, 0.71, 4.39], [13.57, 12.94, 12.46], [2.33, 3.0, 15.2], [2.37, 0.45, 7.27], [6.8, 9.01, 13.53], [9.24, 0.74, 8.83], [8.75, 7.05, 6.66]], "Te": [[15.18, 11.69, 14.18], [4.01, 12.23, 6.56], [13.74, 8.07, 3.45], [3.51, 5.06, 8.25], [14.13, 14.61, 6.23], [1.03, 10.56, 1.82], [3.11, 12.46, 2.48], [9.74, 5.58, 14.67], [6.74, 10.53, 8.89], [6.39, 5.6, 1.07], [14.62, 14.89, 11.11], [6.29, 7.12, 11.71], [9.71, 14.88, 2.04], [3.83, 0.86, 0.04], [5.25, 4.96, 4.72], [12.96, 1.0, 0.03], [14.99, 10.12, 10.45], [7.04, 13.79, 11.95], [10.6, 6.0, 2.06], [4.84, 1.25, 6.87], [10.95, 6.8, 5.35], [11.51, 9.9, 0.1], [0.5, 2.7, 13.38], [3.94, 4.87, 14.22], [3.43, 2.8, 10.05], [9.16, 12.2, 9.16], [2.83, 9.09, 9.73], [13.74, 3.49, 1.98], [9.05, 4.51, 9.8], [7.48, 2.26, 10.03], [12.15, 7.37, 11.57], [4.96, 8.43, 7.54], [5.64, 14.34, 2.91], [8.82, 2.42, 2.83], [7.5, 14.15, 8.05], [4.58, 2.96, 2.95], [7.09, 14.69, 14.52], [9.44, 10.75, 5.75], [6.92, 8.37, 5.38], [5.02, 10.91, 13.27], [1.56, 0.03, 4.82], [9.08, 9.84, 12.56], [9.36, 11.09, 1.43], [14.25, 5.67, 14.77], [10.59, 1.85, 6.84], [1.76, 14.25, 15.09], [13.51, 12.89, 2.83], [11.68, 13.84, 14.22], [14.65, 8.44, 14.6], [2.4, 9.15, 5.16], [7.98, 5.29, 3.41], [5.12, 10.23, 1.97], [10.09, 9.05, 3.52], [7.93, 1.23, 5.22], [7.19, 8.36, 0.91], [0.97, 5.24, 5.37], [3.14, 8.93, 13.57], [7.79, 2.1, 14.31], [1.38, 3.25, 2.42], [7.51, 4.8, 7.41], [2.43, 6.64, 1.75], [5.74, 3.18, 12.82], [1.05, 2.2, 8.72], [13.0, 1.76, 4.07], [11.67, 3.31, 11.99], [3.6, 0.14, 11.68], [0.91, 5.91, 11.58], [7.15, 12.3, 4.31], [12.95, 4.29, 9.69], [9.83, 7.84, 8.91], [15.06, 6.69, 7.45], [13.08, 1.95, 8.23], [13.75, 10.11, 5.29], [12.39, 11.2, 10.94], [10.95, 13.13, 5.81], [10.93, 15.13, 10.54], [3.18, 12.91, 10.56], [15.15, 12.47, 7.73]]}}, "density": {"method": "The volume that VASP's r²SCAN+rVV10 gave after the learned potential's quench.", "known_error": "It was about 4% under the measured density in 32 chalcogenide glasses and films.", "g_per_cm3": 5.4}, "thermal_conductivity": {"method": "Calculated by the harmonic theory of Allen and Feldman, in r²SCAN+rVV10 without spin, by our plane-wave PAW DFT code. That relaxed the cell's atoms again at its volume, to 0.003 eV/Å, and found its force constants by perturbation theory, at 300 eV and Γ. They were interpolated to 4×4×4 wavevectors, with the long-ranged forces of the Born charges. A mode's diffusivity sums its couplings to the others by the heat flux, and we gave that sum's delta function a Gaussian's standard deviation of 0.27 meV, which is four spacings of the lower half of the modes. The modes have Bose–Einstein statistics, and the structure is frozen at every temperature. Anharmonicity, the long free paths of sound waves, any electrons' heat and a film's interfaces are left out.", "known_error": "It usually reads low, and it failed its check on changes. For about 35 chalcogenide glasses and films at room temperature, it gave a median of about 0.75 of the measured value, and 0.6 to 1.15 for eight in ten. Most bulk selenides read about 0.7, as did Ge₂Sb₂Te₅, the best-measured film, while one laboratory's films and two Te-rich glasses mostly read high. It followed the changes among bulk Ge–Ga–Se glasses, but among like tellurides it did worse than assuming none. Other temperatures are unchecked, and many such glasses soften or crystallise below 600 K.", "at_300_k_w_per_m_k": 0.126, "along_x_y_and_z_at_300_k_w_per_m_k": [0.12, 0.125, 0.132], "by_temperature_w_per_m_k": {"100 K": 0.119, "150 K": 0.123, "200 K": 0.124, "250 K": 0.125, "300 K": 0.126, "400 K": 0.126, "500 K": 0.126, "600 K": 0.126}}, "dielectric_response": {"method": "Perturbation theory in r²SCAN+rVV10 by our DFT code, on one shifted k-point, with the ions' part from the harmonic modes at Γ. One soft mode can dominate that part in a cell.", "known_error": "These weren't checked against measurements, and defect levels in a quenched cell's gap can inflate them. In 99 chalcogenide cells the electronic constant was a median 6% above that of a method in VASP, and the static one 9%. In this cell, the program warned that the k-points may be too few for this response.", "electronic_dielectric_constant": 17.6, "static_dielectric_constant": 33.2, "mean_born_charges_e": {"Ge": 2.1, "Te": -0.59}}, "run_times": ["r²SCAN+rVV10 relaxation, perturbation theory with a field and Allen–Feldman sums in our DFT code (100 atoms): 3,462 s on 16 vCPUs (AMD EPYC)."]}